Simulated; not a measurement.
{"formula": "Mg3Mn2Si4O14", "space_group": "C2/c", "property": "band gap", "method": {"name": "HSE06, without phonons or spin–orbit coupling", "program": "dft", "known_error": "In our tests on 44 magnetic insulators of 3d metals, HSE06 missed the measured gap, mostly an edge of absorption, by 0.7 eV on average, and was usually too wide."}, "notes": ["The least direct gap is taken within one spin.", "Excitations within a partly filled d shell can absorb light far below this gap.", "Coordinates of k are in the reciprocal axes of the conventional cell.", "The remaining notes are on the crystal's structure and ground state.", "r²SCAN+U can choose the wrong magnetic order, or give one to a crystal that really has none."], "caution": "The crystal's structure or ground state is in some doubt; see the notes after the results.", "values": {"band_gap_eV": 3.94, "gap_type": "indirect", "valence_top_at": "zone-boundary point k = (0.5, 0.5, 0)", "conduction_bottom_at": "Γ", "least_direct_gap_eV": 3.99, "least_direct_gap_at": "Γ", "sizes_of_the_largest_moments_within_atomic_spheres_μB": {"Mn": 3.31}}, "structure": {"cell": {"a": 16.898, "b": 7.555, "c": 9.869, "beta": 124.35}, "sites": [["Mg", "4e", 0, 0.3918, 0.25], ["Mg", "8f", 0.1667, 0.0942, 0.3855], ["Mn", "4a", 0, 0, 0], ["Mn", "4e", 0, 0.7881, 0.25], ["Si", "8f", 0.1182, 0.3683, 0.1045], ["Si", "8f", 0.1847, 0.2638, 0.7032], ["O", "8f", 0.0467, 0.4102, 0.9107], ["O", "8f", 0.0707, 0.0409, 0.912], ["O", "8f", 0.0709, 0.2445, 0.1773], ["O", "8f", 0.1119, 0.1151, 0.6932], ["O", "8f", 0.1514, 0.4582, 0.7244], ["O", "8f", 0.1989, 0.2781, 0.5563], ["O", "8f", 0.2135, 0.2839, 0.1268]], "relaxed_in": "r²SCAN+U (U = 1.7 eV on Mn)", "starting_structure": "a calculated one from the Materials Project"}, "ground_state": {"method": "r²SCAN+U", "program": "dft", "energy_above_hull_meV_per_atom": 76, "band_gap_eV": 2.39, "magnetic_order": "ferromagnetic", "kind_of_order_is_decided_in_this_method": false}, "notes_on_the_results": {"notes": ["Both edges belong to the majority spin.", "The remaining notes are on the crystal's structure and ground state.", "The magnetic order is undecided, since the lowest states are too close to rank with confidence.", "The gap depends on the order: in r²SCAN+U and on the same k-points, another state, with opposed spins and no net moment, has a gap that is 0.05 eV wider."]}, "run_times": {"this_property": ["HSE06 single point with band energies (46 atoms, 16 k-points, bands at 3 k-points, spin-polarised): 44 s on 32 vCPUs (AMD EPYC)."]}}